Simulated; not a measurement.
{"formula": "MnCu6Sn", "space_group": "Amm2", "property": "magnetocrystalline anisotropy and orbital moments", "method": {"name": "r²SCAN with spin–orbit coupling, in the projected form, by second variation, summed by tetrahedra", "program": "dft", "known_error": "On 20 ferromagnetic metals in our tests, given their measured structures and orders, it had the measured easy direction for 16 and the anisotropy constant within a factor of two for 10, but another order can reverse its sign. r²SCAN has no unique form for spins that can tilt. On 60 random magnets with small cells, in the DFT code but with smearing, older PAW data and coarser k-meshes, the spin–orbit part in its multicollinear form, which we trust less, differed from the projected form's by a median of 21%, and had the other sign for 6. In the projected form, second variation came within 10% of self-consistent runs for 56 of the 58 of those that had both."}, "notes": ["The anisotropy is for 0 K, and includes the dipolar energy. We haven't tested the orbital moments against measurements.", "An element's sites are numbered as they come in the structure.", "The remaining notes are on the crystal's structure and ground state.", "r²SCAN can give a metal moments that are too large, or that the real one lacks, and can choose the wrong order."], "values": {"anisotropy_constant_MJ_per_m3": 0.094, "anisotropy_energy_meV_per_magnetic_atom": 0.062, "easy_axis": "b", "hard_axis": "a", "direction_is_clear_of_the_k_point_error": true, "orbital_moments_μB": {"spins along b": {"Mn": 0.013, "Cu1": 0.001}, "spins along c": {"Mn": 0.01, "Cu1": 0.003}}}, "structure": {"cell": {"a": 4.181, "b": 5.911, "c": 8.581}, "sites": [["Mn", "2a", 0, 0, 0], ["Cu", "2a", 0, 0, 0.4722], ["Cu", "2b", 0.5, 0, 0.8024], ["Cu", "4d", 0, 0.2108, 0.7305], ["Cu", "4e", 0.5, 0.2177, 0.5359], ["Sn", "2b", 0.5, 0, 0.2664]], "relaxed_in": "r²SCAN", "starting_structure": "a calculated one from the Alexandria database"}, "ground_state": {"method": "r²SCAN", "program": "dft", "energy_above_hull_meV_per_atom": 69, "magnetic_order": "antiferromagnetic"}, "notes_on_the_results": {"notes": ["In the calculated order, spins are opposed in all of the Mn–Mn pairs at 4.18 Å and in all at 5.21 Å. The real crystal's pattern can be another.", "Spin–orbit coupling is added to the collinear state by second variation. In r²SCAN the spin moments within atomic spheres are Mn ±4.04 μB.", "The easiest direction is b. Spins along c cost 0.062 meV per magnetic atom more, and along a, the hardest, 0.066. The barrier between the first two is K = 0.094 MJ/m³, to within about 0.004 from the k-points and how they are summed.", "In meV per magnetic atom, the energy along c less that along b is made of +0.049 from spin–orbit coupling in second variation with smearing, +0.000 from removing the smearing and +0.013 from the dipolar fields between the atoms (without a sample's shape). Half the change in each element's spin–orbit energy is Mn +0.046, Cu +0.008, Sn −0.005. That splits what two elements cause together equally between them, and would add up to the first part if second order were exact.", "Orbital moments are means over a site's atoms, projected on orthogonalised (Löwdin) atomic orbitals, in second variation, and positive where parallel to the atom's spin.", "The dipolar part is summed over the spin density of the run without spin–orbit coupling. It leaves out each atom's field on itself, taking an atom to be all the points that lie nearest to it. With touching spheres as the atoms, it would be +0.014 meV per magnetic atom, in place of +0.013.", "In its projected form, r²SCAN sees the spin density only along the direction that is being tested, so a tilt of the spins away from that direction has no exchange field.", "The finest k-mesh has 2,744 points. The directions' energies are summed on it by tetrahedra, which have no smearing but converge more slowly with the k-mesh. The density, the spin and orbital moments and the elements' shares have a Gaussian smearing of 0.1 eV. The PAW data and the cutoff, of 528 eV, are the defaults of the DFT code."]}, "run_times": {"this_property": ["r²SCAN single point (16 atoms, 7×7×7 k-mesh, spin-polarised): 60 s on 8 vCPUs (Intel Xeon).", "NumPy and SciPy, dipolar sum over the spin density: 6 s on 8 vCPUs (Intel Xeon).", "r²SCAN single point with force-theorem magnetic anisotropy, continued from the converged state (16 atoms, 7×7×7 k-mesh, 14×14×14 k-mesh for the non-self-consistent bands, spin-polarised): 26 min on 8 vCPUs (Intel Xeon).", "Together these used 3.6 vCPU-hours."]}}